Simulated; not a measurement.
{"formula": "InNbS2", "space_group": "P-6m2", "property": "phonon-limited electrical resistivity", "method": {"name": "An attempt at harmonic phonons and their coupling to the electrons by linear response in r²SCAN, without spin–orbit coupling", "program": "dft", "known_error": "In our tests, several metals that have been made had an imaginary phonon in PBEsol, and of the 48 that didn't, three had one in r²SCAN."}, "values": {"resistivity_300K_microohm_cm": null}, "structure": {"cell": {"a": 3.361, "c": 8.244}, "sites": [["In", "1a", 0, 0, 0], ["Nb", "1b", 0, 0, 0.5], ["S", "2h", "1/3", "2/3", 0.3106]], "relaxed_in": "r²SCAN", "starting_structure": "a calculated one from the Materials Project"}, "ground_state": {"method": "r²SCAN", "program": "dft", "energy_above_hull_meV_per_atom": 38, "magnetic_order": "none"}, "notes_on_the_results": {"notes": ["No value is given. In r²SCAN it has an imaginary harmonic phonon, of 4.0i meV at q = (0.5, 0, 0.5) in the reciprocal axes of the cell that is given. The crystal may distort, or be held by its atoms' own motion, or the functional may be wrong. A mode this small can also come from too few k-points. In that phonon, In has 99% of the atoms' mean square displacement. That displacement is 99% along c. Of the mean square motion between In and its nearest neighbours (In and S), 17% is along the bonds and the rest across them.", "The remaining notes are on the crystal's structure and ground state.", "The crystal lies 38 meV per atom above another structure of this formula, one from the Materials Project in space group P-6m2 too but with its atoms arranged differently."]}, "run_times": {"this_property": ["r²SCAN single point (4 atoms, 147 k-points): 4 s on 4 vCPUs (AMD EPYC).", "r²SCAN relaxation (4 atoms, 605 k-points, 5 steps): 8 s on 4 vCPUs (AMD EPYC).", "r²SCAN relaxation (4 atoms, 3,200 k-points, 5 steps): 11 s on 16 vCPUs (AMD EPYC).", "r²SCAN DFPT electron–phonon coupling with its ground state, Boltzmann resistivity and Eliashberg equations, stopped early after an imaginary phonon (4 atoms, 256 k-points, 32-point q-mesh): 62 s on 16 vCPUs (AMD EPYC).", "Together these used 20 vCPU-minutes."]}}